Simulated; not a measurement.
{"material": "amorphous SiO₂/largely crystalline HfO₂ with an oxide layer of 75% Sn and 25% Ti", "family": "dipole layers between amorphous silica and largely crystalline hafnia", "design": {"dopant": "Ti", "codopant": "Sn", "share": 75}, "added_cations_1e14_per_cm2": {"Sn": 5.44, "Ti": 1.81}, "method": "Learned potentials made this structure. NEP89 quenched the two films, and PET-MAD relaxed them, and then, with every mass set to 25 u, melted the middle of the stack at 5000 K, held it at 3200 K for 4.5 ps, cooled it to 1400 K in 9 ps and then to 100 K, and relaxed it. r²SCAN at 500 eV (PAW, Γ point, dipole correction) then relaxed it for up to 12 steps, towards 0.12 eV/Å. Atoms tagged 0 stayed where the potentials put them, and those tagged 2 moved as one body. The undoped stacks' and crystalline oxides' values were calculated beforehand in the DFT code, with the same PAW files. A threshold shift is the vacuum step of a blank, which is the same stack with a layer of HfO₂, less this stack's.", "check_against_measurements": "This method missed its check: for six elements, differences between mean shifts were 0.32 V off, where 0.25 was allowed and predicting no change gives 0.44. That supports a large change's direction, and not its size. The other quantities are unchecked. No measured shift was compared for Sn. Measured with Ti alone, in other stacks: about +0.25 V for 1 nm of its oxide (Maeng et al., Applied Physics Letters 96, 082905, 2010).", "limits": "There is no silicon channel, gate metal or fixed charge, and the layer was put at the interface by hand. The potentials have no explicit long-range electrostatics. PET-MAD's energies favour large dipoles more than r²SCAN's do, so it probably exaggerates differences between layers. The slab's free faces can set its gap. The melt's height is fixed by an assumed volume for each oxide, which the added thickness mostly repeats.", "note": "This is one small glass. Its step scatters from glass to glass by 0.6 to 1.2 V, depending on the layer, so only the mean of many is a prediction. A state's shares are as the DFT code divides it among the atoms, and another division would give other shares.", "zero_of_the_shifts": "The blank only adds HfO₂ to HfO₂, which should shift nothing, yet its vacuum step lies 0.26 ± 0.05 V from that of the stack with no layer, for an unknown cause. So the zero of these shifts is unsure by about that much, and those from the blank were mostly more negative than the measured ones. This layer's mean shift is negative from the blank and positive from the stack with no layer, so the calculation doesn't show which way it moves a threshold.", "threshold_shift_of_all_cells_V": {"mean": -0.177, "standard_error": 0.064, "cells": 120, "mean_from_the_stack_with_no_layer": 0.059}, "r2SCAN": {"vacuum_step_hafnia_less_silica_eV": -1.87, "slab_gap_eV": 3.019, "highest_filled_state_shares": {"Si": 0.0, "O": 0.95, "Hf": 0.04, "Sn": 0.0, "Ti": 0.0}, "lowest_empty_state_shares": {"Si": 0.03, "O": 0.59, "Hf": 0.01, "Sn": 0.35, "Ti": 0.03}, "threshold_shift_V": -0.532, "largest_force_left_eV_per_angstrom": 0.116, "dopants": {"Sn": {"effective_coordination_number": 4.29, "oxygen_bond_angstrom": 1.984, "share_of_its_oxygens_on_Si": 0.55, "share_of_its_oxygens_on_Hf": 0.15}, "Ti": {"effective_coordination_number": 4.0, "oxygen_bond_angstrom": 1.856, "share_of_its_oxygens_on_Si": 0.2, "share_of_its_oxygens_on_Hf": 0.6}}, "Si_O_Si_bridges": 40, "oxygens_on_one_Si": 16, "O_O_bonds": 0}, "structure_from_the_learned_potentials": {"cell_angstrom": [10.5, 10.5, 29.0], "elements": "Si O O O O O Si Si Si O O Si O O O O Si O Si O O Si Si O O O Si O O Si O O Si Si O Si O Si O O Si Si Si O O O O O Si O O O O O O O O O Si O O O Si O Si O Si O O O Si O Hf Hf Hf O O O O O O O O O O O O Hf Hf Hf O O Hf Hf Hf O Hf Hf O Hf Hf O O O O O Hf O O O Hf Hf O Hf O O O Hf O Hf O O O O O O O O Hf O O O O O O Hf Hf Hf O Hf O O O O Sn Sn Sn O O Sn O O Ti O O O O O O O O Sn O O O O Ti Sn", "tags": "111000101110100101011000000101000111100011001001010100101011011010010101222211222112211111121122212121211122111121112212211112222212212122211122111111111111111111111111", "positions_angstrom": [[9.431, 6.565, 10.941], [9.113, 5.481, 9.754], [3.623, 7.777, 9.781], [1.648, 9.165, 5.512], [3.771, 7.743, 5.134], [7.476, 1.032, 5.775], [3.739, 4.796, 13.046], [8.667, 5.42, 8.188], [8.099, 6.912, 16.384], [9.57, 6.276, 16.475], [6.277, 10.325, 16.497], [5.131, 8.196, 5.921], [7.772, 8.286, 15.646], [7.151, 5.95, 8.068], [3.136, 3.356, 7.077], [8.903, 10.204, 12.032], [9.757, 3.975, 6.165], [8.158, 6.363, 11.961], [4.71, 3.02, 7.049], [3.348, 0.861, 13.152], [1.744, 4.135, 9.405], [0.182, 9.459, 6.128], [2.316, 7.725, 5.83], [6.136, 0.165, 7.797], [9.752, 8.157, 5.79], [8.655, 4.036, 7.354], [6.038, 0.501, 6.237], [3.436, 10.278, 10.803], [9.465, 2.635, 5.36], [1.718, 3.644, 10.984], [4.958, 1.707, 6.111], [1.26, 6.576, 5.411], [10.224, 6.617, 5.975], [4.316, 8.917, 10.717], [2.843, 4.584, 11.701], [5.762, 2.571, 10.052], [6.98, 5.773, 16.03], [5.891, 5.716, 7.079], [1.317, 1.88, 8.378], [0.708, 3.971, 6.882], [6.662, 10.396, 9.289], [3.664, 7.921, 13.486], [0.189, 0.71, 8.537], [9.818, 6.382, 7.547], [4.699, 2.16, 11.208], [0.458, 9.828, 7.703], [9.933, 0.17, 5.412], [6.783, 1.33, 10.016], [9.016, 1.282, 6.128], [5.308, 5.108, 12.824], [6.062, 6.858, 5.905], [10.452, 0.218, 10.05], [9.345, 1.273, 7.749], [4.539, 5.926, 7.97], [0.352, 6.303, 11.662], [2.402, 7.455, 7.44], [9.589, 8.114, 10.5], [9.585, 5.311, 5.237], [3.418, 1.213, 11.572], [6.557, 3.924, 10.401], [4.741, 8.423, 7.491], [8.652, 0.23, 15.217], [9.266, 9.693, 10.533], [5.104, 2.772, 8.593], [7.78, 9.811, 16.235], [5.697, 9.625, 5.414], [1.774, 3.389, 7.948], [0.27, 3.633, 11.741], [5.662, 4.224, 6.479], [4.41, 8.518, 14.772], [3.788, 7.325, 8.247], [8.131, 9.782, 9.388], [4.431, 4.575, 23.426], [7.931, 9.827, 23.445], [6.181, 1.91, 22.33], [7.931, 0.795, 22.052], [2.842, 7.498, 20.103], [2.727, 9.994, 20.004], [6.182, 8.533, 23.814], [4.432, 3.322, 21.842], [7.934, 8.577, 21.859], [9.576, 7.428, 20.184], [10.09, 8.326, 14.08], [6.179, 5.722, 23.859], [6.178, 0.476, 23.866], [6.17, 4.682, 20.076], [8.524, 9.811, 17.722], [2.913, 6.438, 18.145], [4.524, 8.891, 19.731], [6.172, 6.044, 18.643], [6.167, 2.658, 16.573], [4.431, 0.794, 22.044], [9.703, 6.05, 18.629], [0.89, 3.536, 19.715], [4.43, 9.829, 23.442], [0.93, 0.796, 22.045], [0.931, 4.576, 23.432], [7.899, 3.364, 19.778], [4.433, 8.574, 21.858], [5.986, 1.206, 18.061], [7.929, 4.574, 23.43], [6.346, 9.992, 19.558], [2.681, 0.479, 23.862], [0.889, 2.048, 18.313], [6.293, 7.442, 20.208], [2.527, 4.75, 19.574], [2.682, 7.165, 22.339], [9.677, 3.283, 23.805], [9.657, 2.131, 20.219], [2.914, 0.537, 16.07], [4.31, 3.626, 19.688], [1.019, 8.722, 19.732], [9.684, 8.535, 23.815], [7.959, 8.806, 19.686], [9.626, 4.66, 20.1], [2.16, 2.081, 11.077], [7.931, 6.05, 22.046], [9.68, 1.913, 22.334], [4.763, 7.531, 18.216], [9.682, 7.166, 22.34], [2.683, 5.723, 23.86], [4.327, 10.221, 18.087], [9.633, 9.939, 20.057], [0.922, 7.105, 18.506], [2.628, 2.218, 20.204], [2.682, 3.283, 23.797], [0.926, 3.323, 21.848], [9.682, 0.478, 23.866], [2.681, 1.912, 22.328], [7.93, 3.323, 21.845], [0.344, 4.512, 17.945], [9.681, 5.723, 23.86], [0.932, 6.048, 22.046], [8.033, 1.917, 18.258], [0.931, 8.573, 21.858], [9.773, 0.803, 18.605], [0.931, 9.83, 23.441], [6.182, 7.165, 22.338], [6.18, 3.281, 23.799], [2.586, 0.886, 18.523], [8.071, 3.571, 13.266], [0.923, 10.078, 18.221], [4.432, 6.048, 22.041], [2.681, 8.535, 23.812], [9.86, 10.233, 13.742], [0.889, 6.979, 13.412], [7.637, 3.827, 16.271], [3.19, 6.296, 13.597], [0.429, 1.475, 13.788], [10.029, 3.408, 13.578], [7.884, 7.264, 18.072], [6.129, 2.181, 20.052], [3.899, 9.403, 16.333], [2.759, 8.311, 16.98], [2.151, 8.505, 13.306], [7.884, 4.672, 18.16], [9.43, 3.483, 15.578], [4.533, 5.028, 18.141], [0.432, 5.202, 14.229], [5.73, 9.349, 10.092], [4.543, 8.214, 12.159], [2.539, 1.887, 14.616], [4.205, 2.223, 18.24], [3.491, 3.565, 14.029], [2.21, 5.683, 16.424], [1.463, 3.073, 15.738], [0.792, 4.68, 16.131], [7.058, 4.754, 12.076]]}, "structure_after_r2SCAN": {"cell_angstrom": [10.5, 10.5, 29.0], "elements": "Si O O O O O Si Si Si O O Si O O O O Si O Si O O Si Si O O O Si O O Si O O Si Si O Si O Si O O Si Si Si O O O O O Si O O O O O O O O O Si O O O Si O Si O Si O O O Si O Hf Hf Hf O O O O O O O O O O O O Hf Hf Hf O O Hf Hf Hf O Hf Hf O Hf Hf O O O O O Hf O O O Hf Hf O Hf O O O Hf O Hf O O O O O O O O Hf O O O O O O Hf Hf Hf O Hf O O O O Sn Sn Sn O O Sn O O Ti O O O O O O O O Sn O O O O Ti Sn", "tags": "111000101110100101011000000101000111100011001001010100101011011010010101222211222112211111121122212121211122111121112212211112222212212122211122111111111111111111111111", "positions_angstrom": [[9.515, 6.551, 10.864], [9.132, 5.432, 9.739], [3.636, 7.765, 9.783], [1.648, 9.165, 5.512], [3.771, 7.743, 5.134], [7.476, 1.032, 5.775], [3.902, 4.787, 13.019], [8.667, 5.42, 8.188], [8.053, 7.049, 16.09], [9.545, 6.456, 16.256], [6.179, 10.443, 16.286], [5.131, 8.196, 5.921], [7.705, 8.434, 15.385], [7.151, 5.95, 8.068], [3.136, 3.356, 7.077], [8.726, 10.169, 11.887], [9.757, 3.975, 6.165], [8.316, 6.322, 11.963], [4.71, 3.02, 7.049], [3.355, 0.866, 13.078], [1.773, 4.142, 9.405], [0.182, 9.459, 6.128], [2.316, 7.725, 5.83], [6.136, 0.165, 7.797], [9.752, 8.157, 5.79], [8.655, 4.036, 7.354], [6.038, 0.501, 6.237], [3.476, 10.267, 10.741], [9.465, 2.635, 5.36], [1.766, 3.644, 10.982], [4.958, 1.707, 6.111], [1.26, 6.576, 5.411], [10.224, 6.617, 5.975], [4.356, 8.904, 10.694], [2.925, 4.503, 11.741], [5.818, 2.543, 10.025], [6.998, 5.895, 15.636], [5.891, 5.716, 7.079], [1.317, 1.88, 8.378], [0.708, 3.971, 6.882], [6.684, 10.36, 9.258], [3.731, 7.861, 13.446], [0.189, 0.71, 8.537], [9.818, 6.382, 7.547], [4.739, 2.144, 11.168], [0.458, 9.828, 7.703], [9.933, 0.17, 5.412], [6.821, 1.286, 9.993], [9.016, 1.282, 6.128], [5.444, 5.134, 12.694], [6.062, 6.858, 5.905], [10.431, 0.205, 10.043], [9.345, 1.273, 7.749], [4.539, 5.926, 7.97], [0.502, 6.364, 11.471], [2.402, 7.455, 7.44], [9.585, 8.097, 10.418], [9.585, 5.311, 5.237], [3.45, 1.204, 11.498], [6.678, 3.858, 10.38], [4.741, 8.423, 7.491], [8.526, 0.39, 14.998], [9.226, 9.662, 10.432], [5.104, 2.772, 8.593], [7.68, 9.944, 16.003], [5.697, 9.625, 5.414], [1.774, 3.389, 7.948], [0.34, 3.674, 11.772], [5.662, 4.224, 6.479], [4.439, 8.522, 14.733], [3.788, 7.325, 8.247], [8.149, 9.73, 9.237], [4.34, 4.757, 23.15], [7.84, 10.01, 23.168], [6.089, 2.093, 22.053], [7.84, 0.978, 21.776], [2.781, 7.66, 19.828], [2.629, 10.151, 19.735], [6.091, 8.715, 23.538], [4.341, 3.504, 21.565], [7.843, 8.759, 21.583], [9.45, 7.602, 19.915], [10.075, 8.452, 13.924], [6.087, 5.904, 23.583], [6.086, 0.658, 23.589], [6.086, 4.855, 19.807], [8.448, 9.94, 17.472], [2.822, 6.604, 17.928], [4.449, 9.059, 19.471], [6.082, 6.209, 18.378], [6.098, 2.796, 16.302], [4.34, 0.977, 21.768], [9.596, 6.215, 18.404], [0.807, 3.695, 19.442], [4.339, 10.011, 23.165], [0.839, 0.978, 21.769], [0.839, 4.758, 23.156], [7.808, 3.531, 19.493], [4.342, 8.756, 21.582], [5.892, 1.378, 17.795], [7.838, 4.757, 23.154], [6.27, 10.162, 19.31], [2.59, 0.661, 23.586], [0.816, 2.239, 17.99], [6.192, 7.613, 19.924], [2.444, 4.924, 19.325], [2.591, 7.347, 22.062], [9.586, 3.465, 23.529], [9.595, 2.304, 19.926], [2.863, 0.733, 15.959], [4.224, 3.796, 19.422], [0.925, 8.915, 19.46], [9.593, 8.717, 23.539], [7.879, 8.988, 19.409], [9.521, 4.823, 19.842], [2.183, 2.068, 11.018], [7.84, 6.232, 21.77], [9.589, 2.096, 22.057], [4.676, 7.728, 17.907], [9.591, 7.348, 22.064], [2.591, 5.906, 23.583], [4.256, 10.397, 17.88], [9.556, 10.12, 19.781], [0.828, 7.257, 18.303], [2.532, 2.393, 19.927], [2.591, 3.465, 23.521], [0.835, 3.505, 21.572], [9.591, 0.66, 23.59], [2.59, 2.094, 22.052], [7.839, 3.505, 21.568], [0.295, 4.712, 17.711], [9.589, 5.905, 23.584], [0.841, 6.23, 21.769], [7.929, 2.046, 18.022], [0.84, 8.756, 21.582], [9.692, 0.983, 18.318], [0.84, 10.012, 23.164], [6.09, 7.348, 22.062], [6.088, 3.463, 23.522], [2.498, 1.052, 18.25], [8.13, 3.609, 13.362], [0.828, 10.252, 17.949], [4.341, 6.23, 21.765], [2.59, 8.718, 23.536], [9.729, 10.315, 13.554], [0.826, 7.106, 13.243], [7.56, 3.952, 15.921], [3.359, 6.253, 13.577], [0.384, 1.423, 13.648], [10.149, 3.393, 13.622], [7.784, 7.4, 17.769], [6.025, 2.361, 19.777], [3.841, 9.494, 16.184], [2.603, 8.504, 16.801], [2.226, 8.459, 13.248], [7.767, 4.822, 17.864], [9.436, 3.581, 15.591], [4.434, 5.213, 17.886], [0.143, 5.462, 14.074], [5.78, 9.306, 10.072], [4.606, 8.229, 12.139], [2.621, 2.018, 14.464], [4.109, 2.406, 17.969], [3.822, 3.554, 14.052], [2.098, 5.876, 16.173], [1.3, 3.396, 15.004], [0.632, 4.972, 15.899], [7.202, 4.721, 12.03]]}, "run_times": ["melt and quench of 2 cells with the learned potential PET-MAD, 64 runs (168 atoms): 2,033 to 5,583 s each on 4 vCPUs (AMD EPYC, Intel Xeon).", "r²SCAN relaxation, 127 runs (168 atoms): 109 to 1,089 s each on 16 vCPUs (AMD EPYC, Intel Xeon).", "HSE06 single point, 3 runs (168 atoms): 490 to 1,494 s each on 16 vCPUs (AMD EPYC, Intel Xeon)."]}